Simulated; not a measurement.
{"fragment": "Al(N(CH3)2)3I", "formula": "AlC6H18N3I", "face": "Al₃Ta(110)", "about": "Part of a network of reactions for the thermal atomic layer deposition of Al3Ta on itself. The slab was cut from the crystal at rev-vdW-DF2's lattice (a = 3.846, c = 8.550 Å), and is 8.1 Å thick, with its lowest 57% of atoms held and Al outermost. In rev-vdW-DF2 it had the lowest surface energy of 23 endings of 9 low-index faces that aren't polar, each in its smallest cell, at chemical potentials midway between those of the film's equilibria with its two neighbouring solids. In rev-vdW-DF2's tests of this slab with Cl, CO and an adatom, a finer k-mesh than the energies' moved an energy of adsorption by up to 0.01 eV (0.7%), a wider cell (where the site was the same) by 0.01 eV (0.6%), and more held layers by 0.04 eV (2.3%), where the percentages are of those energies' mean size.", "method": "Plane-wave PAW DFT. rev-vdW-DF2 made the structures and vibrations, from starts that learned potentials proposed, and r²SCAN+rVV10, optB88-vdW and RPBE are single points on those structures. optB88-vdW is close kin to rev-vdW-DF2, so their agreement shows little, and RPBE has no dispersion, so it binds large fragments too weakly. A star marks what is adsorbed. Each fragment is alone in its cell on a clean face, where a film that grows is crowded and rough. Energies are electronic, with no zero-point energy unless they say so. The slab is Al88Ta24, with its lowest 64 atoms held, in a cell of 1.86 nm² by 27.5 Å, with a dipole correction. Its k-mesh is 2×2 shifted for structures and 3×3 shifted for energies, which are extrapolated from a Gaussian smearing of 0.2 eV. Each energy had a search for lower electronic states. rev-vdW-DF2's also tested for a magnet, and the other methods have spin only where it found one. Free molecules and solids were relaxed in rev-vdW-DF2 too, in cells and meshes of their own, and each method has one cutoff for them and the slab. Atoms count as bonded within 1.22 times the sum of their covalent radii plus 0.1 Å, and hollows of different stacking aren't told apart. Wavenumbers are with the slab held still, so by the reduced mass the stretch of a bond to one of its atoms is too low, by up to about half where that atom is much the lighter.", "search": "The learned potential PET-MAD relaxed 112 starts, which were made by docking it at random sites. It then tried 96 changes to the lowest. Another learned potential relaxed 144 more starts. DFT relaxed 4 of the proposed structures.", "known_errors": ["Against 9 binding energies of H, O and small molecules on Ru, Rh and Ir, derived from measurements, the mean absolute error was 0.33 eV (29% of the mean size) in rev-vdW-DF2, 0.49 (43%) in r²SCAN+rVV10, 0.33 (29%) in optB88-vdW and 0.29 (25%) in RPBE. In rev-vdW-DF2, all of them were too strong. RPBE's error is mostly that of NH₃ and two alkanes, which it binds too weakly or not at all. In rev-vdW-DF2, 7 differences between them of over 0.2 eV (0.61 on average) were 25% off, and 100% had the right sign. So rev-vdW-DF2 missed our pass mark (0.2 eV and 25%, with differences under 50% off and 85% right in sign). Trends between faces are barely tested. No measured case had a halogen, a precursor or a large ligand, or was on Mo or a compound.", "In all 26 whole reactions that were checked against tabulated enthalpies (of metal halides, carbonyls and RuO₄), all four methods put the way from the gaseous precursor to the film too far uphill, by a mean 1.6 to 1.9 eV a molecule (47% to 57% of the mean size). Their spread doesn't show this error, and how it's shared among the steps is unknown.", "A random 75 early fragments were searched again, about three times as hard and from another seed. In rev-vdW-DF2 that found a state over 0.1 eV lower (3% of a mean formation energy) in 6 of them, by at most 0.8 eV. The larger ones among them had had about 50 to 65 starts on PET-MAD, where later ones have 112."], "first_starts_that_became_something_else_on_PET-MAD": {"Al(N(CH3)2)3* + I*": 25, "Al(N(CH3)2)2I* + N(CH3)2*": 8}, "formation_energy_eV": {"reaction": "Al(solid) + 6 CH4(g) + 3 NH3(g) + HI(g) → Al(N(CH3)2)3I* + 8 H2(g)", "rev-vdW-DF2": 0.83, "r²SCAN+rVV10": 1.36, "optB88-vdW": 0.34, "RPBE": 4.66, "range": "4.32 eV, 240% of their mean size (1.02 eV without RPBE)", "signs": "agree"}, "in_rev-vdW-DF2": {"bonded": "Al to 1 Al; N to 1 Al (×3)", "bonds_to_the_slab_Å": {"Al1–Al(s)": [3.06], "N6–Al(s)": [2.09], "N15–Al(s)": [2.05], "N24–Al(s)": [2.07]}, "own_bonds_Å": {"Al1–N6": 2.06, "C2–N6": 1.5, "N6–C7": 1.5, "Al1–N15": 1.94, "C11–N15": 1.48, "N15–C16": 1.49, "Al1–N24": 2.0, "C20–N24": 1.49, "N24–C25": 1.49, "Al1–I29": 2.65}, "bader_charge_e": -1.18, "bader_charges_e": {"Al1": 2.28, "C2": 0.26, "N6": -1.45, "C7": 0.26, "C11": 0.26, "N15": -1.51, "C16": 0.27, "C20": 0.27, "N24": -1.48, "C25": 0.26, "I29": -0.7}, "work_function_eV": {"clean": 4.01, "with_it": 3.96}, "largest_move_of_a_slab_atom_Å": 0.34, "poses_and_their_eV_above_it_on_the_structures_mesh": [["Al to 1 Al; N to 1 Al (×3)", 0.0], ["N to 1 Al (×2)", 0.02], ["N to 1 Al (×2); I to 1 Al", 0.24]], "structure_Å": "Al1 0.00 0.00 2.52; C2 2.90 0.62 3.03; H3 3.71 1.36 2.95; H4 2.66 0.46 4.09; H5 3.26 -0.32 2.60; N6 1.71 1.12 2.27; C7 1.46 2.49 2.83; H8 2.33 3.14 2.64; H9 0.58 2.96 2.36; H10 1.27 2.44 3.91; C11 1.50 -2.40 2.61; H12 1.57 -3.49 2.41; H13 1.62 -2.25 3.70; H14 2.32 -1.90 2.07; N15 0.18 -1.90 2.16; C16 -0.84 -2.80 2.76; H17 -1.82 -2.64 2.30; H18 -0.56 -3.84 2.55; H19 -0.91 -2.64 3.85; C20 -2.95 -0.27 3.06; H21 -3.03 -1.33 2.82; H22 -2.72 -0.15 4.13; H23 -3.93 0.18 2.85; N24 -1.93 0.42 2.22; C25 -2.10 1.87 2.51; H26 -1.87 2.08 3.56; H27 -3.15 2.18 2.31; H28 -1.46 2.47 1.85; I29 0.00 0.04 5.17; Al(s) -0.12 -1.89 0.13; Al(s) 2.25 1.35 0.26; Al(s) -2.25 -0.06 0.23"}, "run_times": ["a search for a fragment's poses with the learned potential PET-MAD (141 atoms): 1,211 s on 16 vCPUs (AMD EPYC).", "relaxations with a learned potential, and not DFT (141 atoms): 32 s on one shared H100.", "rev-vdW-DF2 relaxation of a slab, 5 runs (112 to 141 atoms): 74 to 582 s each on 16 vCPUs (AMD EPYC, Intel Xeon).", "rev-vdW-DF2 single point on a slab, with a search for lower electronic states, 2 runs (112 atoms): 42 to 577 s each on 16 vCPUs (AMD EPYC).", "r²SCAN+rVV10 single point on a slab, with a search for lower electronic states, 2 runs (112 to 141 atoms): 257 to 357 s each on 16 vCPUs (AMD EPYC).", "optB88-vdW single point on a slab, with a search for lower electronic states, 2 runs (112 to 141 atoms): 103 to 133 s each on 16 vCPUs (AMD EPYC).", "RPBE single point on a slab, with a search for lower electronic states, 2 runs (112 to 141 atoms): 89 to 133 s each on 16 vCPUs (AMD EPYC, Intel Xeon).", "a run of the DFT code that needed more memory, 2 runs (141 atoms): 364 to 745 s each on 16 vCPUs (AMD EPYC, Intel Xeon).", "rev-vdW-DF2 single point on a slab, with a search for lower electronic states, 2 runs (141 atoms): 203 to 213 s each on 32 vCPUs (AMD EPYC).", "rev-vdW-DF2 force constants of an adsorbate by finite differences in the DFT code, 5 runs (141 atoms): 1,082 to 2,399 s each on 16 vCPUs (AMD EPYC, Intel Xeon)."]}